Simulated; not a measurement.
{"formula": "Mn2P2O7", "space_group": "P2_1/c", "property": "Bader charges", "method": {"name": "r²SCAN+U (U = 1.7 eV on Mn), with Bader's analysis of the density", "program": "our DFT code", "known_error": "In our tests on over 100 crystals, our DFT code's and VASP's mean charges of an element differed by 0.01 e in the median, and by about 0.3 e at most, in perchlorates, where our DFT code's match a calculation with all the electrons."}, "notes": ["Sites are numbered by element in the order of the structure's list, and are given only where an element's atoms differ by 0.05 e or more.", "A Bader charge is not an oxidation state: in a salt it's usually smaller, and in an alloy it also counts how the atoms share the space.", "Our own script averages the atoms' charges, and gives any maximum of the density on a bond between two like atoms of a non-metal or metalloid to those atoms.", "The remaining notes are on the crystal's structure and ground state.", "In our tests on oxides of divalent Mn or Ni, the gap in r²SCAN with a U was mostly too narrow, by up to 1.8 eV.", "r²SCAN+U can choose the wrong magnetic order, or give one to a crystal that really has none."], "structure": {"cell": {"a": 4.547, "b": 10.328, "c": 5.407, "beta": 97.12}, "sites": [["Mn", "4e", 0.3975, 0.1534, 0.5899], ["P", "4e", 0.1418, 0.6103, 0.35], ["O", "2a", 0, 0, 0], ["O", "4e", 0.1133, 0.1977, 0.2533], ["O", "4e", 0.2878, 0.5442, 0.1438], ["O", "4e", 0.3703, 0.6781, 0.5357]], "relaxed_in": "r²SCAN+U (U = 1.7 eV on Mn)", "starting_structure": "a calculated one from the Alexandria database"}, "values": {"mean_charges_e": {"Mn": 1.62, "P": 3.9, "O": -1.58}, "charges_of_unlike_sites_e": {"O1": -1.65, "O2": -1.56, "O3": -1.57, "O4": -1.57}, "mean_basin_volumes_Å3": {"Mn": 10.5, "P": 2.7, "O": 14.2}}, "ground_state": {"method": "r²SCAN+U", "program": "our DFT code", "energy_above_hull_meV_per_atom": 0, "magnetic_order": "antiferromagnetic"}, "run_times": {"this_property": ["Our DFT code, r²SCAN+U single point with Bader charges (44 atoms, 72 k-points, spin-polarised): 64 s on 16 vCPUs (AMD EPYC)."]}}